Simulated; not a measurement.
{"series": "Cu in place of Si at the dislocations of 4H-SiC", "what_changes": "the dislocation", "about": "These values are gathered from the members' own records, and the series may have further members that aren't given here. A pair of members is compared in the methods that have both. The methods disagree on it if two put it in opposite orders, each by more than any stated margin, and it's otherwise too close to tell if one is within that margin. Signs are counted likewise. A percentage is null where the mean size is within the margin. Agreement between methods doesn't show that they're right.", "quantities": [{"quantity": "the binding energy at the best place found, with the Fermi level at mid-gap unless a note says otherwise, in eV (positive for attraction)", "methods_and_checks": ["Plane-wave PAW DFT, on periodic arrays of dislocations 1 to 4 nm apart. r²SCAN relaxed the structures, and the other methods are single points. This kind of calculation missed its small check against measurements. In Si, r²SCAN binds neutral O 44% and neutral B 90% more strongly than measured, and neutral Au 53% more weakly, though measurements average over sites. A weaker check of sites, mostly against images of nitride alloys, passed with 9 of 10: in eight cases in GaN, AlN and diamond (four from one experiment) r²SCAN puts the solute on the observed side of the core, as its size alone would, and in GaN it picks the dislocation that gathers more Al, but not the one that gathers more Mg. Binding energies in other hosts, and the charge levels, are unchecked."], "members": [{"member": "basal 30° Shockley partial (C core)", "note": "Its charge is −1 at the core and −1 in the perfect crystal.", "r²SCAN": 1.79, "HSE06": 1.84, "dielectric-dependent r²SCAN hybrid": 1.78}, {"member": "basal 30° Shockley partial (Si core)", "note": "Its charge is 0 at the core and −1 in the perfect crystal.", "r²SCAN": 2.11, "HSE06": 2.36, "dielectric-dependent r²SCAN hybrid": 2.26}, {"member": "basal 90° Shockley partial (C core; double period)", "note": "Its charge is −1 at the core and −1 in the perfect crystal.", "r²SCAN": 1.62, "HSE06": 1.66, "dielectric-dependent r²SCAN hybrid": 1.59}, {"member": "basal 90° Shockley partial (C core; single period)", "note": "Its charge is 0 at the core and −1 in the perfect crystal.", "r²SCAN": 1.14, "HSE06": 1.27, "dielectric-dependent r²SCAN hybrid": 1.2}, {"member": "basal 90° Shockley partial (Si core; double period)", "note": "Its charge is 0 at the core and −1 in the perfect crystal. Its record lists doubts.", "r²SCAN": 2.45, "HSE06": 2.64, "dielectric-dependent r²SCAN hybrid": 2.55}, {"member": "basal 90° Shockley partial (Si core; single period)", "note": "Its charge is −1 at the core and −1 in the perfect crystal.", "r²SCAN": 2.79, "HSE06": 2.93, "dielectric-dependent r²SCAN hybrid": 2.86}, {"member": "Frank partial of vacancy type (C core)", "note": "Its charge is 0 at the core and −1 in the perfect crystal. Its record lists doubts.", "r²SCAN": 3.07, "HSE06": 3.23, "dielectric-dependent r²SCAN hybrid": 3.27}, {"member": "Frank partial of vacancy type (Si core)", "note": "Its charge is −1 at the core and −1 in the perfect crystal. Its record lists doubts.", "r²SCAN": 2.98, "HSE06": 3.2, "dielectric-dependent r²SCAN hybrid": 3.09}, {"member": "threading edge (a-type) dislocation", "note": "Its charge is −1 at the core and −1 in the perfect crystal. In r²SCAN the clean cell would itself take up charge at that Fermi level, so the neutral line isn't the true reference there. Its record lists other doubts.", "r²SCAN": 2.93, "HSE06": 3.05, "dielectric-dependent r²SCAN hybrid": 3.04}], "agreement": {"margin": 0.03, "all methods": {"on_each_member's_sign": {"agree": 9, "disagree": 0}, "on_each_pair's_order": {"agree": 35, "disagree": 0, "too_close_to_tell": 1}}, "HSE06 against r²SCAN": {"on_each_member's_sign": {"agree": 9, "disagree": 0}, "on_each_pair's_order": {"agree": 35, "disagree": 0, "too_close_to_tell": 1}, "mean_difference": 0.144, "mean_absolute_difference_as_percent_of_the_mean_size": 6.2, "mean_absolute_difference_in_changes_between_members_as_percent_of_their_mean_size": 10.3}, "dielectric-dependent r²SCAN hybrid against r²SCAN": {"on_each_member's_sign": {"agree": 9, "disagree": 0}, "on_each_pair's_order": {"agree": 36, "disagree": 0}, "mean_difference": 0.0844, "mean_absolute_difference_as_percent_of_the_mean_size": 4.0, "mean_absolute_difference_in_changes_between_members_as_percent_of_their_mean_size": 10.4}}}]}